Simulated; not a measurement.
{"series": "Ions by the loss of F from CH₃₋ₙFₙ, in the gas", "what_changes": "the number of H ligands that F replaces, n", "about": "These values are gathered from the members' own records, and the series may have further members that aren't given here. A pair of members is compared in the methods that have both. The methods disagree on it if two put it in opposite orders, each by more than any stated margin, and it's otherwise too close to tell if one is within that margin. Signs are counted likewise. A percentage is null where the mean size is within the margin. Agreement between methods doesn't show that they're right.", "quantities": [{"quantity": "the threshold at 0 K of dissociative attachment, with the electron on what is lost, in eV", "methods_and_checks": ["A threshold is the least energy that an electron has to bring for the parts at rest, with no barrier or resonance calculated, and a negative one means that the step gives out energy. Single points in PySCF, in a triple-zeta basis with diffuse functions (quadruple zeta for CCSD(T)), on ωB97X-D3(BJ) structures, with a shared spin–orbit shift and, unless the value is vertical, zero-point energy. A member may never have been made. Each ion has the lowest form that any start reached. Other isomers weren't searched for, and may lie lower. Thresholds of attachment aren't checked against measurements."], "members": [{"member": "e⁻ + CH2F → CH2 + F⁻", "ωB97M-V": 1.83, "PBE0-D3(BJ)": 1.9, "r²SCAN-D4": 1.8, "B2GP-PLYP-D3(BJ)": 1.73, "CCSD(T)": 1.74}, {"member": "e⁻ + CHF2 → CHF + F⁻", "ωB97M-V": 1.45, "PBE0-D3(BJ)": 1.88, "r²SCAN-D4": 1.83, "B2GP-PLYP-D3(BJ)": 1.55, "CCSD(T)": 1.41}, {"member": "e⁻ + CF3 → CF2 + F⁻", "ωB97M-V": 0.2, "PBE0-D3(BJ)": 0.64, "r²SCAN-D4": 0.69, "B2GP-PLYP-D3(BJ)": 0.31, "CCSD(T)": 0.2}], "agreement": {"margin": 0.05, "all methods": {"on_each_member's_sign": {"agree": 3, "disagree": 0}, "on_each_pair's_order": {"agree": 2, "disagree": 0, "too_close_to_tell": 1}}, "PBE0-D3(BJ) against ωB97M-V": {"on_each_member's_sign": {"agree": 3, "disagree": 0}, "on_each_pair's_order": {"agree": 2, "disagree": 0, "too_close_to_tell": 1}, "mean_difference": 0.313, "mean_absolute_difference_as_percent_of_the_mean_size": 27.0, "mean_absolute_difference_in_changes_between_members_as_percent_of_their_mean_size": 22.7}, "r²SCAN-D4 against ωB97M-V": {"on_each_member's_sign": {"agree": 3, "disagree": 0}, "on_each_pair's_order": {"agree": 2, "disagree": 0, "too_close_to_tell": 1}, "mean_difference": 0.28, "mean_absolute_difference_as_percent_of_the_mean_size": 25.9, "mean_absolute_difference_in_changes_between_members_as_percent_of_their_mean_size": 31.9}, "B2GP-PLYP-D3(BJ) against ωB97M-V": {"on_each_member's_sign": {"agree": 3, "disagree": 0}, "on_each_pair's_order": {"agree": 3, "disagree": 0}, "mean_difference": 0.0367, "mean_absolute_difference_as_percent_of_the_mean_size": 8.9, "mean_absolute_difference_in_changes_between_members_as_percent_of_their_mean_size": 12.9}, "CCSD(T) against ωB97M-V": {"on_each_member's_sign": {"agree": 3, "disagree": 0}, "on_each_pair's_order": {"agree": 3, "disagree": 0}, "mean_difference": -0.0433, "mean_absolute_difference_as_percent_of_the_mean_size": 3.7, "mean_absolute_difference_in_changes_between_members_as_percent_of_their_mean_size": 5.5}}}, {"quantity": "the threshold at 0 K of dissociative ionisation, in eV", "methods_and_checks": ["A threshold is the least energy that an electron has to bring for the parts at rest, with no barrier or resonance calculated, and a negative one means that the step gives out energy. Single points in PySCF, in a triple-zeta basis with diffuse functions (quadruple zeta for CCSD(T)), on ωB97X-D3(BJ) structures, with a shared spin–orbit shift and, unless the value is vertical, zero-point energy. A member may never have been made. Each ion has the lowest form that any start reached. Other isomers weren't searched for, and may lie lower. The check that follows covers only the members that are marked as within it. On 16 measured thresholds of dissociative ionisation (of halomethanes, three hydrides and three carbonyls), ωB97M-V is off by a mean of 0.25 eV (2.1%), which passes the limit of 3% that was set beforehand, as do its trends."], "members": [{"member": "e⁻ + CH2F → CH2⁺ + F + 2 e⁻", "ωB97M-V": 15.44, "PBE0-D3(BJ)": 15.6, "r²SCAN-D4": 15.69, "B2GP-PLYP-D3(BJ)": 15.34, "CCSD(T)": 15.42}, {"member": "e⁻ + CF3 → CF2⁺ + F + 2 e⁻", "ωB97M-V": 14.93, "PBE0-D3(BJ)": 14.99, "r²SCAN-D4": 15.0, "B2GP-PLYP-D3(BJ)": 14.91, "CCSD(T)": 14.96}], "agreement": {"margin": 0.05, "all methods": {"on_each_member's_sign": {"agree": 2, "disagree": 0}, "on_each_pair's_order": {"agree": 1, "disagree": 0}}, "PBE0-D3(BJ) against ωB97M-V": {"on_each_member's_sign": {"agree": 2, "disagree": 0}, "on_each_pair's_order": {"agree": 1, "disagree": 0}, "mean_difference": 0.11, "mean_absolute_difference_as_percent_of_the_mean_size": 0.7, "mean_absolute_difference_in_changes_between_members_as_percent_of_their_mean_size": 19.6}, "r²SCAN-D4 against ωB97M-V": {"on_each_member's_sign": {"agree": 2, "disagree": 0}, "on_each_pair's_order": {"agree": 1, "disagree": 0}, "mean_difference": 0.16, "mean_absolute_difference_as_percent_of_the_mean_size": 1.1, "mean_absolute_difference_in_changes_between_members_as_percent_of_their_mean_size": 35.3}, "B2GP-PLYP-D3(BJ) against ωB97M-V": {"on_each_member's_sign": {"agree": 2, "disagree": 0}, "on_each_pair's_order": {"agree": 1, "disagree": 0}, "mean_difference": -0.06, "mean_absolute_difference_as_percent_of_the_mean_size": 0.4, "mean_absolute_difference_in_changes_between_members_as_percent_of_their_mean_size": 15.7}, "CCSD(T) against ωB97M-V": {"on_each_member's_sign": {"agree": 2, "disagree": 0}, "on_each_pair's_order": {"agree": 1, "disagree": 0}, "mean_difference": 0.005, "mean_absolute_difference_as_percent_of_the_mean_size": 0.2, "mean_absolute_difference_in_changes_between_members_as_percent_of_their_mean_size": 9.8}}}, {"quantity": "the threshold at 0 K of dissociative attachment, with the electron on what remains, in eV", "methods_and_checks": ["A threshold is the least energy that an electron has to bring for the parts at rest, with no barrier or resonance calculated, and a negative one means that the step gives out energy. Single points in PySCF, in a triple-zeta basis with diffuse functions (quadruple zeta for CCSD(T)), on ωB97X-D3(BJ) structures, with a shared spin–orbit shift and, unless the value is vertical, zero-point energy. A member may never have been made. Each ion has the lowest form that any start reached. Other isomers weren't searched for, and may lie lower. Thresholds of attachment aren't checked against measurements."], "members": [{"member": "e⁻ + CH2F → CH2⁻ + F", "ωB97M-V": 4.51, "PBE0-D3(BJ)": 4.57, "r²SCAN-D4": 4.55, "B2GP-PLYP-D3(BJ)": 4.53, "CCSD(T)": 4.45}, {"member": "e⁻ + CF3 → CF2⁻ + F", "ωB97M-V": 3.38, "PBE0-D3(BJ)": 3.54, "r²SCAN-D4": 3.54, "B2GP-PLYP-D3(BJ)": 3.42, "CCSD(T)": 3.41}], "agreement": {"margin": 0.05, "all methods": {"on_each_member's_sign": {"agree": 2, "disagree": 0}, "on_each_pair's_order": {"agree": 1, "disagree": 0}}, "PBE0-D3(BJ) against ωB97M-V": {"on_each_member's_sign": {"agree": 2, "disagree": 0}, "on_each_pair's_order": {"agree": 1, "disagree": 0}, "mean_difference": 0.11, "mean_absolute_difference_as_percent_of_the_mean_size": 2.8, "mean_absolute_difference_in_changes_between_members_as_percent_of_their_mean_size": 8.8}, "r²SCAN-D4 against ωB97M-V": {"on_each_member's_sign": {"agree": 2, "disagree": 0}, "on_each_pair's_order": {"agree": 1, "disagree": 0}, "mean_difference": 0.1, "mean_absolute_difference_as_percent_of_the_mean_size": 2.5, "mean_absolute_difference_in_changes_between_members_as_percent_of_their_mean_size": 10.6}, "B2GP-PLYP-D3(BJ) against ωB97M-V": {"on_each_member's_sign": {"agree": 2, "disagree": 0}, "on_each_pair's_order": {"agree": 1, "disagree": 0}, "mean_difference": 0.03, "mean_absolute_difference_as_percent_of_the_mean_size": 0.8, "mean_absolute_difference_in_changes_between_members_as_percent_of_their_mean_size": 1.8}, "CCSD(T) against ωB97M-V": {"on_each_member's_sign": {"agree": 2, "disagree": 0}, "on_each_pair's_order": {"agree": 1, "disagree": 0}, "mean_difference": -0.015, "mean_absolute_difference_as_percent_of_the_mean_size": 1.1, "mean_absolute_difference_in_changes_between_members_as_percent_of_their_mean_size": 8.0}}}]}